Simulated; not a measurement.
{"reaction": "Si(nPr)F3 → SiF3 + nPr", "what": "Loss of nPr from trifluoro(propyl)silane as a radical, in the gas", "ligands": {"nPr": "propyl"}, "about": "Each species is calculated as one uncharged molecule in vacuum, in its lowest form found, whatever its form in a real solid, liquid or vapour. Molecules are chosen to fill series, and some have never been made.", "series": ["Loss of X from SiF3X as a radical, in the gas", "Loss of nPr from Si(nPr)Z3 as a radical, in the gas"], "method": {"program": "The DFT code, in Gaussian basis sets, with all electrons and scalar relativity (X2C).", "structures": "Shapes, conformers and spins were searched with the learned potential OrbMol-v2. The lowest few of each spin were then relaxed in PBE0-D3(BJ), which also gave the harmonic vibrations. That used x2c-TZVPPall on C and H, and the energies' basis on other atoms.", "energies": "Single points on those structures, each with a search for lower electronic states, in x2c-TZVPPall (quadruple zeta from K on) with added diffuse functions, and with no counterpoise correction. Open shells are unrestricted, and so is a singlet where that lowers it. Each species has the spin that is lowest in ωB97M-V, which is the main method. ωB97M(2) is a double hybrid.", "CCSD(T)": "On restricted Hartree–Fock orbitals, in x2c-TZVPPall, plus MP2's change on going to x2c-QZVPPall with added diffuse functions. Hf to Hg instead have cc-pwCVTZ-PP and cc-pwCVQZ-PP, with core potentials. The valence is correlated, with any shells just under it, and the rest is frozen. It isn't extrapolated to a complete basis.", "thermal_terms": "An ideal gas at 1 bar, of rigid rotors with PBE0-D3(BJ)'s unscaled harmonic vibrations. The entropy of modes under about 100 cm⁻¹ is damped by Grimme's formula. Only one conformer counts, so entropies and free energies of floppy molecules are rough. All the methods share these terms, and the spin–orbit shift.", "charges_and_bond_orders": "Intrinsic charges and spin populations come from the DFT code's own form of intrinsic atomic orbitals, and bond orders are Wiberg–Mayer indices in similar orbitals.", "spin_orbit_coupling": "Only degenerate radicals' first-order lowering is counted, from their PBE0 orbitals, or for a free atom from the DFT code's built-in PBE atom."}, "check_against_measurements": "On 36 measured main-group bond enthalpies (nearly all to H, halogens or alkyls, and none of them to Ga or In), ωB97M-V is off by a mean of 10 kJ/mol (3.1%), and passes the marks that were set beforehand. Its changes between like molecules are 18% off, and 40 of the 40 clear ones have the right sign. The other methods' mean errors are PBE0-D3(BJ) 4.7% on 39, r²SCAN-D4 5.4% on 39, ωB97M(2) 3.3%, CCSD(T) 3.3% on 38. Cases that the two ωB97M functionals were probably fitted to don't count for those.", "check_of_the_search": "Of 139 random reactions that were searched again, with 2.5 times the effort and other random starts, 0 of 263 species and 2 of 32 saddles came out over 4 kJ/mol lower. The largest fall in a barrier was 41 kJ/mol (13%). The reaction enthalpies moved by a mean of 0.1 kJ/mol (0.04%). That leaves out 1 whose repeat hadn't ended.", "products_less_reactants": {"enthalpy_at_298_K_kJ_per_mol": {"ωB97M-V": 417.6, "PBE0-D3(BJ)": 394.7, "r²SCAN-D4": 378.1, "ωB97M(2)": 414.7, "CCSD(T)": 411.8}, "agreement": "The 5 values agree on its sign. They span 39 kJ/mol, or 9% of ωB97M-V's.", "its_parts_kJ_per_mol": {"ωB97M-V electronic energy": 432.7, "spin–orbit shift": 0.0, "PBE0-D3(BJ) zero-point energy": -18.7, "heating to 298 K": 3.5}, "PBE0-D3(BJ)_entropy_at_298_K_J_per_mol_K": 190, "ωB97M-V_Gibbs_energy_at_1_bar_kJ_per_mol": {"298 K": 361, "500 K": 321, "700 K": 281}, "D3(BJ)_dispersion's_part_of_PBE0's_value_kJ_per_mol": 8.7}, "the_broken_bond_in_PBE0-D3(BJ)": {"ligand": "nPr", "distances_Å": {"Si–C": 1.833}, "bond_order": 0.85, "relaxed_force_constant_N_per_m": 324, "ligand's_intrinsic_charge_e": -0.28, "ligand's_Bader_charge_e": -0.65, "electronic_energy_to_part_the_unrelaxed_fragments_kJ_per_mol": 445, "their_relaxation_afterwards_kJ_per_mol": {"the rest": -1, "the ligand": -35}}, "ceilings_on_the_rate": {"method": "A rough ceiling, as no path was searched: the equilibrium constant, times the rate at which the two products would rejoin if every collision of hard spheres 5 Å across did so, and at most kT/h. A barrier to rejoining, a change of spin or the need to line up makes the real rate lower, perhaps by powers of ten. It's the forward rate alone, in the high-pressure limit, so a small molecule at a reactor's pressure can be far slower, and a surface far faster. The rates aren't checked against measurements, and an error of 10 kJ/mol changes one 8-fold at 300 °C. The methods share their entropies, whose error can be tenfold too, and isn't in the spread.", "200 °C": {"log10_of_the_rate_per_s": {"ωB97M-V": -26.2, "PBE0-D3(BJ)": -23.7, "r²SCAN-D4": -21.8, "ωB97M(2)": -25.9, "CCSD(T)": -25.5}, "spread_across_methods_in_powers_of_ten": 4.4, "in_ωB97M-V": {"set_by": "the products' parting", "ΔH_kJ_per_mol": 417, "log10_of_the_prefactor_of_exp(−ΔH/RT)_per_s": 19.9}}, "300 °C": {"log10_of_the_rate_per_s": {"ωB97M-V": -18.1, "PBE0-D3(BJ)": -16.0, "r²SCAN-D4": -14.5, "ωB97M(2)": -17.9, "CCSD(T)": -17.6}, "spread_across_methods_in_powers_of_ten": 3.6, "in_ωB97M-V": {"set_by": "the products' parting", "ΔH_kJ_per_mol": 417, "log10_of_the_prefactor_of_exp(−ΔH/RT)_per_s": 19.9}}, "400 °C": {"log10_of_the_rate_per_s": {"ωB97M-V": -12.5, "PBE0-D3(BJ)": -10.7, "r²SCAN-D4": -9.4, "ωB97M(2)": -12.2, "CCSD(T)": -12.0}, "spread_across_methods_in_powers_of_ten": 3.1, "in_ωB97M-V": {"set_by": "the products' parting", "ΔH_kJ_per_mol": 416, "log10_of_the_prefactor_of_exp(−ΔH/RT)_per_s": 19.8}}}, "species": [{"species": "Si(nPr)F3", "name": "trifluoro(propyl)silane", "formula": "C3H7F3Si", "spin": "singlet", "starts_relaxed": {"by the learned potential": 24, "by DFT, until clearly higher": 2}, "in_PBE0-D3(BJ)": {"bonds_to_the_centre": [{"ligand": "nPr", "count": 1, "distances_Å": {"Si–C": 1.833}, "bond_order": 0.85, "relaxed_force_constant_N_per_m": 324, "ligand's_intrinsic_charge_e": -0.28}, {"ligand": "F", "count": 3, "distances_Å": {"Si–F": 1.581}, "bond_order": 0.68, "relaxed_force_constant_N_per_m": 562, "ligand's_intrinsic_charge_e": -0.55}], "angles_degrees": {"C–Si–F": [112], "F–Si–F": [107]}, "centre's_charge_e": {"intrinsic": 1.94, "Bader": 3.2}, "dipole_moment_D": 2.68, "highest_filled_level_eV": -9.43, "orbital_gap_eV": 9.11, "zero_point_energy_kJ_per_mol": 272.4, "entropy_at_298_K_J_per_mol_K": 381, "strongest_harmonic_infrared_bands_[cm⁻¹,km/mol]": [[433, 65], [880, 140], [954, 139], [964, 178], [3122, 66]], "atoms_Å": "Si 0.000 0.000 0.000; C 3.261 2.526 -0.778; C 1.975 1.752 -1.009; C 1.549 0.953 0.226; H 4.084 1.852 -0.525; H 3.551 3.089 -1.666; H 3.149 3.234 0.046; H 2.102 1.074 -1.857; H 1.176 2.444 -1.291; H 2.338 0.251 0.516; H 1.412 1.622 1.083; F 0.122 -1.049 -1.176; F -1.221 0.939 -0.354; F -0.397 -0.806 1.300"}}, {"species": "SiF3", "name": "silicon trifluoride", "formula": "F3Si", "spin": "doublet", "⟨S²⟩_in_ωB97M-V": 0.751, "starts_relaxed": {"by the learned potential": 16, "by DFT, until clearly higher": 3}, "in_PBE0-D3(BJ)": {"bonds_to_the_centre": [{"ligand": "F", "count": 3, "distances_Å": {"Si–F": 1.581}, "bond_order": 0.73, "relaxed_force_constant_N_per_m": 555, "ligand's_intrinsic_charge_e": -0.54}], "angles_degrees": {"F–Si–F": [108]}, "centre's_charge_e": {"intrinsic": 1.63, "Bader": 2.55}, "centre's_intrinsic_spin_population": 0.83, "dipole_moment_D": 1.11, "highest_filled_level_eV": -7.92, "orbital_gap_eV": 4.48, "zero_point_energy_kJ_per_mol": 22.1, "entropy_at_298_K_J_per_mol_K": 283, "strongest_harmonic_infrared_bands_[cm⁻¹,km/mol]": [[282, 20], [399, 58], [826, 75], [954, 371]], "atoms_Å": "Si 0.000 0.000 0.000; F -1.015 0.765 0.940; F -0.079 0.652 -1.438; F 1.459 0.234 0.562"}}, {"species": "nPr", "name": "propyl radical", "formula": "C3H7", "smiles": "[CH2]CC", "spin": "doublet", "⟨S²⟩_in_ωB97M-V": 0.753}], "run_times": ["search over shapes, conformers and spins, with the learned potential OrbMol-v2, 3 runs (4 to 14 atoms): 22 to 37 s each on 4 vCPUs (AMD EPYC).", "PBE0-D3(BJ) relaxations and vibrations, in the DFT code, 3 runs (4 to 14 atoms): 15 to 95 s each on 4 vCPUs (AMD EPYC).", "single points in four functionals, with PBE0's charges and bond orders, in the DFT code, 3 runs (4 to 14 atoms): 13 to 78 s each on 4 vCPUs (AMD EPYC).", "CCSD(T) in a triple-zeta basis, and MP2 in a quadruple-zeta one, in the DFT code (14 atoms): 103 s on 16 vCPUs (AMD EPYC).", "CCSD(T) in a triple-zeta basis, and MP2 in a quadruple-zeta one, in the DFT code (4 atoms): 16 s on 4 vCPUs (AMD EPYC).", "CCSD(T) in a triple-zeta basis, and MP2 in a quadruple-zeta one, in the DFT code (10 atoms): 22 s on 8 vCPUs (AMD EPYC).", "PBE0-D3(BJ) single points of the two unrelaxed fragments, in the DFT code (4 atoms): 6 s on 4 vCPUs (AMD EPYC)."]}